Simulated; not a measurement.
{"formula": "Ba5Ti4MoO15", "space_group": "Cmmm", "property": "magnetic ground state among collinear orders", "method": {"name": "r²SCAN+U (U = 1.4 eV on Ti and 2.7 eV on Mo)", "program": "dft", "known_error": "On oxides and halides with a U in our tests, it told rightly whether a magnet has a net moment or is an antiferromagnet in 158 of 184, missed measured ordered moments by 0.3 μB on average, and gave an order to 10 of 11 that really have none. Its competing phases and elements may have used one too. Put on one zero, their energies agreed within 0.13 meV per atom in nine of ten, but about one magnetic run in fifty ended in another state."}, "notes": ["The moments are spins alone, and a site's is that within a sphere whose radius is about 0.4 of its atom's shortest bond. That holds only a third to three quarters of a 4d or 5d ion's spin.", "A label such as O1 counts that element's sites, in the structure's order."], "caution": "Some of these results are doubtful; see the notes after them.", "structure": {"cell": {"a": 5.692, "b": 28.443, "c": 3.992}, "sites": [["Ba", "2a", 0, 0, 0], ["Ba", "4i", 0, 0.2003, 0], ["Ba", "4i", 0, 0.398, 0], ["Ti", "4j", 0, 0.1006, 0.5], ["Ti", "4j", 0, 0.2996, 0.5], ["Mo", "2c", 0.5, 0, 0.5], ["O", "2b", 0.5, 0, 0], ["O", "4f", 0.25, 0.25, 0.5], ["O", "4i", 0, 0.1008, 0], ["O", "4i", 0, 0.2997, 0], ["O", "8q", 0.2445, 0.0514, 0.5], ["O", "8q", 0.2489, 0.3493, 0.5]], "relaxed_in": "r²SCAN+U (U = 1.4 eV on Ti and 2.7 eV on Mo)", "starting_structure": "a calculated one from the Materials Project"}, "values": {"magnetic_order": "antiferromagnetic", "kind_of_order_is_decided_in_this_method": true, "net_moment_μB_per_formula_unit": 0.0, "site_moments_μB": {"Mo": [1.09, -1.09], "O1": [0.1, -0.1]}, "list_of_orders": [{"order": "the ground state's order (spins opposed in none of the Mo–Mo pairs at 3.99 Å, all at 5.69 Å and half at 14.51 Å)", "energy_meV_per_magnetic_atom": -26}, {"order": "spins opposed in none of the Mo–Mo pairs at 3.99 Å, none at 5.69 Å and all at 14.51 Å", "energy_meV_per_magnetic_atom": 0.0}, {"order": "parallel spins", "energy_meV_per_magnetic_atom": 0}, {"order": "spins opposed in all of the Mo–Mo pairs at 3.99 Å, all at 5.69 Å and half at 14.51 Å", "energy_meV_per_magnetic_atom": 73}]}, "ground_state": {"method": "r²SCAN+U", "program": "dft", "energy_above_hull_meV_per_atom": 5}, "notes_on_the_results": {"notes": ["By their coarse meshes of k-points, the list's energies can be several meV off.", "Spins are parallel out to 3.99 Å, and opposed in all of the Mo–Mo pairs at 5.69 Å and in all at 6.95 Å. The spins form alternating (110) layers, 5.6 Å apart. The pairs that O bridges at over 140° are Mo–O–Mo at 3.99 Å (180°), all parallel.", "This is the lowest state found from seven collinear starts. The list's distances and energies, per Mo, are from rougher runs with fewer k-points, on the structure relaxed from parallel spins. With the two compared states relaxed and with the full k-points, this state lies 22 meV per Mo below parallel spins. The list leaves out further states, from +96 up.", "The electrons with a U may settle in several states, and this is the lowest that a search found in this cell.", "The ground state's Fermi level lies about 0.9 eV above a gap of about 0.6 eV, with 4 electrons between them for every 50 atoms.", "The crystal comes out as a metal with its U, which suits insulators: a U favours moments, and an order of charges or orbitals that would open a gap can be missed."]}}